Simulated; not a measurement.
{"formula": "CaFe3F9", "space_group": "P2_1/m", "property": "magnetic ground state among collinear orders", "method": {"name": "r²SCAN+U (U = 2.5 eV on Fe)", "program": "dft", "known_error": "On oxides and halides with a U in our tests, it told rightly whether a magnet has a net moment or is an antiferromagnet in 158 of 184, missed measured ordered moments by 0.3 μB on average, and gave an order to 10 of 11 that really have none. Its competing phases and elements may have used any of our builds. Put on one zero, their energies agreed within 0.13 meV per atom in nine of ten, but about one magnetic run in fifty ended in another state."}, "notes": ["The moments are spins alone, and a site's is that within a sphere whose radius is about 0.4 of its atom's shortest bond.", "A label such as Fe1 counts that element's sites, in the structure's order.", "In our tests on five chlorides and bromides, the gap in r²SCAN with a U was up to 1.5 eV too narrow. We have tested no fluoride, whose gap may be several eV too narrow."], "caution": "Some of these results are doubtful; see the notes after them.", "values": {"magnetic_order": "antiferromagnetic", "kind_of_order_is_decided_in_this_method": true, "net_moment_μB_per_formula_unit": 0.0, "site_moments_μB": {"Fe1": [4.05, -4.05], "Fe2": [3.41, -3.41], "F4": [0.05, -0.05], "F5": [0.04, -0.04], "F6": [0.06, -0.06]}, "list_of_orders": [{"order": "the ground state's order (spins opposed in none of the Fe2–Fe2 pairs at 3.27 Å, all at 3.63 Å, all of the Fe1–Fe2 pairs at 3.67 Å, all at 3.70 Å, all of the Fe1–Fe1 pairs at 3.73 Å and all of the Fe2–Fe2 pairs at 3.84 Å)", "energy_meV_per_magnetic_atom": -39}, {"order": "spins opposed in all of the Fe2–Fe2 pairs at 3.27 Å, all at 3.63 Å, all of the Fe1–Fe2 pairs at 3.67 Å, all at 3.70 Å, all of the Fe1–Fe1 pairs at 3.73 Å and all of the Fe2–Fe2 pairs at 3.84 Å", "energy_meV_per_magnetic_atom": -38}, {"order": "spins opposed in none of the Fe2–Fe2 pairs at 3.27 Å, all at 3.63 Å, none of the Fe1–Fe2 pairs at 3.67 Å, all at 3.70 Å, all of the Fe1–Fe1 pairs at 3.73 Å and all of the Fe2–Fe2 pairs at 3.84 Å", "energy_meV_per_magnetic_atom": -37}, {"order": "parallel spins", "energy_meV_per_magnetic_atom": 0}]}, "structure": {"cell": {"a": 5.418, "b": 7.472, "c": 8.235, "beta": 94.02}, "sites": [["Ca", "2e", 0.0333, 0.25, 0.4271], ["Fe", "2a", 0, 0, 0], ["Fe", "4f", 0.4662, 0.0071, 0.6952], ["F", "2e", 0.0962, 0.25, 0.9738], ["F", "2e", 0.3123, 0.25, 0.649], ["F", "2e", 0.4016, 0.25, 0.3067], ["F", "4f", 0.1255, 0.5629, 0.789], ["F", "4f", 0.2481, 0.5481, 0.4738], ["F", "4f", 0.3149, 0.5509, 0.1076]], "relaxed_in": "r²SCAN+U (U = 2.5 eV on Fe)", "starting_structure": "a calculated one from the Alexandria database"}, "ground_state": {"method": "r²SCAN+U", "program": "dft", "energy_above_hull_meV_per_atom": 22}, "notes_on_the_results": {"notes": ["By their coarse meshes of k-points, the list's energies can be several meV off.", "Spins are parallel out to 3.26 Å, and opposed in all of the Fe2–Fe2 pairs at 3.63 Å and in all of the Fe1–Fe2 pairs at 3.69 Å. The spins form alternating (110) layers, 2.2 Å apart. The pairs that F bridges at over 140° are Fe–F–Fe at 3.69 Å (145°) and 3.74 Å (146°), all opposed.", "This is the lowest state found from 27 collinear starts. The list's distances and energies, per Fe, are from rougher runs with fewer k-points, on the structure relaxed from parallel spins. With the two compared states relaxed and with the full k-points, this state lies 41 meV per Fe below parallel spins. The list leaves out further states, from −36 up.", "The electrons with a U may settle in several states, and this is the lowest that a search found in this cell."]}}